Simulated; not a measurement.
{"formula": "C2H9MnNO7P2", "space_group": "Cc", "property": "Bader charges", "method": {"name": "r²SCAN+U+rVV10 (U = 1.7 eV on Mn), with Bader's analysis of the density", "program": "our DFT code", "known_error": "In our tests on over 100 crystals, our DFT code's and VASP's mean charges of an element differed by 0.01 e in the median, and by about 0.3 e at most, in perchlorates, where our DFT code's match a calculation with all the electrons."}, "notes": ["Sites are numbered by element in the order of the structure's list, and are given only where an element's atoms differ by 0.05 e or more.", "A Bader charge is not an oxidation state: in a salt it's usually smaller, and in an alloy it also counts how the atoms share the space.", "Our own script averages the atoms' charges, and gives any maximum of the density on a bond between two like atoms of a non-metal or metalloid to those atoms.", "The remaining notes are on the crystal's structure and ground state.", "In our tests on oxides of divalent Mn or Ni, the gap in r²SCAN with a U was mostly too narrow, by up to 1.8 eV.", "r²SCAN+U+rVV10 can choose the wrong magnetic order, or give one to a crystal that really has none."], "structure": {"cell": {"a": 6.696, "b": 8.768, "c": 12.903, "beta": 95.43}, "sites": [["N", "4a", 0.0035, 0.2355, 0.0003], ["H", "4a", 0.0282, 0.2159, 0.9222], ["H", "4a", 0.096, 0.3251, 0.0239], ["H", "4a", 0.1457, 0.1339, 0.777], ["H", "4a", 0.2125, 0.0691, 0.0421], ["H", "4a", 0.2701, 0.1223, 0.4456], ["H", "4a", 0.2817, 0.1623, 0.5812], ["H", "4a", 0.4165, 0.2927, 0.8689], ["H", "4a", 0.4189, 0.3091, 0.2582], ["H", "4a", 0.4601, 0.4925, 0.5464], ["Mn", "4a", 0.1028, 0.4615, 0.743], ["C", "4a", 0.0659, 0.1004, 0.0648], ["C", "4a", 0.2944, 0.2117, 0.5044], ["P", "4a", 0.0999, 0.3568, 0.4794], ["P", "4a", 0.1094, 0.8563, 0.7036], ["O", "4a", 0.0537, 0.2178, 0.7922], ["O", "4a", 0.0534, 0.4271, 0.5805], ["O", "4a", 0.1608, 0.469, 0.4004], ["O", "4a", 0.1865, 0.3079, 0.2052], ["O", "4a", 0.2696, 0.0296, 0.2465], ["O", "4a", 0.4123, 0.2431, 0.9393], ["O", "4a", 0.4148, 0.3729, 0.7553]], "relaxed_in": "r²SCAN+U+rVV10 (U = 1.7 eV on Mn)", "starting_structure": "a measured one from the Crystallography Open Database"}, "values": {"mean_charges_e": {"N": -1.11, "H": 0.37, "Mn": 1.63, "C": -0.34, "P": 3.68, "O": -1.51}, "charges_of_unlike_sites_e": {"H1": 0.53, "H2": 0.48, "H3": 0.64, "H4": 0.11, "H5": 0.09, "H6": 0.09, "H7": 0.66, "H8": 0.64, "H9": 0.09, "O1": -1.29, "O2": -1.56, "O3": -1.56, "O4": -1.55, "O5": -1.55, "O6": -1.47, "O7": -1.55}, "mean_basin_volumes_Å3": {"N": 9.8, "H": 3.4, "Mn": 10.2, "C": 9.6, "P": 3.4, "O": 16.0}}, "ground_state": {"method": "r²SCAN+U+rVV10", "program": "our DFT code", "energy_above_hull_meV_per_atom": 96, "magnetic_order": "antiferromagnetic"}, "run_times": {"this_property": ["Our DFT code, r²SCAN+U+rVV10 single point with Bader charges (88 atoms, 72 k-points, spin-polarised): 8.2 min on 16 vCPUs (AMD EPYC)."]}}